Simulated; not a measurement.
{"formula": "LaRhPtSb2", "space_group": "P4/nmm", "property": "relaxed structure and formation energy", "method": {"name": "r²SCAN", "program": "our DFT code", "known_error": "On compounds other than oxides and halides in our tests, it missed measured formation enthalpies by 0.06 eV per atom and volumes by 1.6% on average. Its competing phases and elements may have used any of our builds. Put on one zero, their energies agreed within 0.13 meV per atom in nine of ten, but about one magnetic run in fifty ended in another state."}, "notes": ["The values with spin–orbit coupling rest on a further run, with no atom moved and the spins started along c. All the others leave it out. In our tests on six compounds, our DFT code and VASP differed by 0.01 eV per atom on average in the coupling's effect on the formation energy.", "The hull is built from a list of measured and predicted phases of these elements, in the same method. Most of those were relaxed by a learned potential and then loosely by DFT, which in a few left the potential's cell as it was.", "In our tests the cohesive energies of 22 transition metals missed by 0.4 eV per atom on average, and a compound carries its elements' errors in proportion.", "The states at the Fermi level are averaged over about 0.1 eV.", "A label such as Sb1 counts that element's sites, in the structure's order.", "The formation energy is relative to double hcp La, fcc Rh, fcc Pt and rhombohedral Sb.", "Our list of phases has no other structure of this formula, so none was compared.", "The magnetic orders were compared without spin–orbit coupling, which is strong on Rh, and can change which is lowest."], "caution": "Some of these results are doubtful; see the notes after them.", "values": {"formation_energy_eV_per_atom": -0.949, "energy_above_hull_meV_per_atom": 64, "cohesive_energy_eV_per_atom": 4.98, "band_gap_eV": 0.0, "states_at_fermi_level_per_eV_per_atom": 0.41, "unenhanced_sommerfeld_coefficient_mJ_per_K2_per_mol_of_atoms": 0.96, "density_g_per_cm3": 10.05, "volume_Å3_per_atom": 22.49, "magnetic_order": "antiferromagnetic", "kind_of_order_is_decided_in_this_method": false, "net_moment_μB_per_formula_unit": 0.0, "formation_energy_with_spin_orbit_eV_per_atom": -0.934, "band_gap_with_spin_orbit_eV": 0.0, "states_at_fermi_level_with_spin_orbit_per_eV_per_atom": 0.42, "dimensions_of_bonding": 3, "is_polar": false, "nearest_neighbours_Å": {"Pt–Sb": 2.62, "Rh–Sb": 2.66, "La–Rh": 3.42}, "neighbours": {"La": "4 Rh at 3.42 Å, 8 Sb (4 at 3.45 and 4 at 3.64 Å) and 4 Pt at 3.53 Å [1 more Sb at 3.90 Å]", "Pt": "5 Sb (1 at 2.62 and 4 at 2.68 Å) and 4 La at 3.53 Å", "Rh": "4 Sb at 2.66 Å, 4 Rh at 3.23 Å and 4 La at 3.42 Å", "Sb1": "4 Pt at 2.68 Å, 4 Sb at 3.23 Å and 4 La at 3.64 Å [distorted cuboctahedron]", "Sb2": "1 Pt at 2.62 Å, 4 Rh at 2.66 Å and 4 La at 3.45 Å [1 more La at 3.90 Å]"}, "lowest_mixture_of_other_formulas": [{"formula": "LaPtSb", "space_group": "P6_3mc", "share_of_atoms": 0.6, "formation_energy_eV_per_atom": -1.339, "structure_is_by_analogy": true}, {"formula": "RhSb", "space_group": "Pnma", "share_of_atoms": 0.4, "formation_energy_eV_per_atom": -0.524, "structure_is_from": "the Materials Project"}], "energy_above_that_mixture_meV_per_atom": 64}, "structure": {"origin_choice": 2, "cell": {"a": 4.573, "c": 10.756}, "sites": [["La", "2c", 0.25, 0.25, 0.2369], ["Pt", "2c", 0.25, 0.25, 0.6307], ["Rh", "2a", 0.75, 0.25, 0], ["Sb", "2b", 0.75, 0.25, 0.5], ["Sb", "2c", 0.25, 0.25, 0.874]], "relaxed_in": "r²SCAN", "before_relaxation": {"source": "a guess, made by putting other elements into a known structure and scaling its cell", "space_group": "P4/nmm", "origin_choice": 2, "cell": {"a": 4.648, "c": 10.569}, "sites": [["La", "2c", 0.25, 0.25, 0.2465], ["Pt", "2c", 0.25, 0.25, 0.6182], ["Rh", "2a", 0.75, 0.25, 0], ["Sb", "2b", 0.75, 0.25, 0.5], ["Sb", "2c", 0.25, 0.25, 0.8617]]}}, "notes_on_the_results": {"notes": ["DFT reaches this structure both by itself and after a learned potential has taken the relaxation's first steps. No distortion of lower symmetry was looked for, except any that an order of spins or orbitals brings, so the crystal may be unstable against one.", "The magnetic order is undecided, since the lowest states are too close to rank with confidence. DFT often gives a metal weak moments that the real one lacks, so this one's may not be real."]}, "run_times": {"relaxation_and_ground_state": ["The learned potential PET-MAD, first guess at the structure, which DFT may not use (10 atoms): 15 s on 4 vCPUs (Intel Xeon).", "Our DFT code, r²SCAN single point, 19 runs: from 10 s (10 atoms, 144 k-points, light settings) to 44 s (20 atoms, 72 k-points, spin-polarised, light settings) on 4 vCPUs (AMD EPYC), summing to 6.6 min.", "Our DFT code, r²SCAN single point, 12 runs (spin-polarised): from 10 s (10 atoms, 512 k-points) to 98 s (40 atoms, 48 k-points, light settings) on 16 vCPUs (AMD EPYC), summing to 8.8 min.", "Our DFT code, r²SCAN relaxation, 6 runs: from 12 s (10 atoms, 512 k-points, 5 steps) to 28 s (10 atoms, 512 k-points, spin-polarised, 6 steps) on 16 vCPUs (AMD EPYC), summing to 2.0 min.", "Our DFT code, r²SCAN relaxation (10 atoms, 64 k-points, spin-polarised, 5 steps): 33 s on 4 vCPUs (AMD EPYC).", "Our DFT code, r²SCAN single point, 6 runs (spin-polarised, light settings): from 80 s (20 atoms, 72 k-points) to 3.2 min (10 atoms, 144 k-points) on 4 vCPUs (AMD EPYC), summing to 13 min.", "Our DFT code, r²SCAN single point, 9 runs (20 atoms, 72 k-points, spin-polarised, light settings): 25 s to 3.2 min each on 16 vCPUs (AMD EPYC), summing to 13 min.", "Our DFT code, r²SCAN single point with band energies (20 atoms, 256 k-points, bands at 75 k-points, spin-polarised): 82 s on 16 vCPUs (AMD EPYC).", "Our DFT code, r²SCAN single point with density of states (20 atoms, 50 k-points, 400-point k-mesh for the density of states, spin-polarised): 29 s on 16 vCPUs (AMD EPYC).", "Our DFT code, r²SCAN+SOC single point with density of states (20 atoms, 50 k-points, 400-point k-mesh for the density of states): 99 s on 16 vCPUs (AMD EPYC).", "Together these used 8.5 vCPU-hours."]}}